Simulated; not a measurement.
{"series": "The ions of CrX3, in the gas", "what_changes": "the ligand X", "about": "These values are gathered from the members' own records, and the series may have further members that aren't given here. A pair of members is compared in the methods that have both. The methods disagree on it if two put it in opposite orders, each by more than any stated margin, and it's otherwise too close to tell if one is within that margin. Signs are counted likewise. A percentage is null where the mean size is within the margin. Agreement between methods doesn't show that they're right.", "quantities": [{"quantity": "the vertical ionisation energy, in eV", "methods_and_checks": ["Single points in PySCF, in a triple-zeta basis with diffuse functions (quadruple zeta for CCSD(T)), on ωB97X-D3(BJ) structures, with a shared spin–orbit shift and, unless the value is vertical, zero-point energy. A member may never have been made. The check that follows covers only the members that are marked as within it. On 24 measured vertical ionisation energies of transition metals' compounds (d⁰ and d¹⁰ halides and oxides, metallocenes and two carbonyls), ωB97M-V is off by a mean of 0.22 eV (2.3%), which passes the limit of 5% that was set beforehand, as do its trends."], "members": [{"member": "CrF3 (X = F)", "note": "CCSD(T) is unsure, since its triples move it by 0.77 eV for this value.", "ωB97M-V": 11.71, "PBE0-D3(BJ)": 11.69, "r²SCAN-D4": 11.05, "B2GP-PLYP-D3(BJ)": 11.54, "CCSD(T)": 11.71}, {"member": "CrCl3 (X = Cl)", "note": "ωB97M-V is 0.37 eV from CCSD(T) for this value, so the main value is unsure. CCSD(T) is unsure, since its triples move it by 0.85 eV for this value. Its own record has more doubts.", "ωB97M-V": 10.69, "PBE0-D3(BJ)": 10.44, "r²SCAN-D4": 9.88, "B2GP-PLYP-D3(BJ)": 10.98, "CCSD(T)": 10.32}, {"member": "CrBr3 (X = Br)", "note": "In ωB97M-V, CrBr3⁺ at the neutral's structure is a mixture of spins (⟨S²⟩ is 2.50, against 2.00 for a pure triplet), and no energy is corrected for that.", "ωB97M-V": 10.13, "PBE0-D3(BJ)": 9.8, "r²SCAN-D4": 9.31, "B2GP-PLYP-D3(BJ)": 10.48, "CCSD(T)": 9.9}, {"member": "CrI3 (X = I)", "note": "The spin–orbit shift, which is only rough for a transition metal's ions, is 0.33 eV for this value. In ωB97M-V, CrI3⁺ at the neutral's structure is a mixture of spins (⟨S²⟩ is 3.56, against 2.00 for a pure triplet), and no energy is corrected for that. Its own record has more doubts.", "ωB97M-V": 8.95, "PBE0-D3(BJ)": 8.87, "r²SCAN-D4": 8.36, "B2GP-PLYP-D3(BJ)": 9.01, "CCSD(T)": 9.03}, {"member": "Cr(OAc)3 (X = OAc, acetato)", "ωB97M-V": 9.71, "PBE0-D3(BJ)": 9.41, "r²SCAN-D4": 8.88, "B2GP-PLYP-D3(BJ)": 9.37}, {"member": "Cr(acac)3 (X = acac, acetylacetonato)", "note": "In ωB97M-V, Cr(acac)3⁺ at the neutral's structure is a mixture of spins (⟨S²⟩ is 2.88, against 2.00 for a pure triplet), and no energy is corrected for that. ", "ωB97M-V": 7.92, "PBE0-D3(BJ)": 7.49, "r²SCAN-D4": 7.01, "B2GP-PLYP-D3(BJ)": 8.07}], "agreement": {"margin": 0.05, "all methods": {"on_each_member's_sign": {"agree": 6, "disagree": 0}, "on_each_pair's_order": {"agree": 15, "disagree": 0}}, "PBE0-D3(BJ) against ωB97M-V": {"on_each_member's_sign": {"agree": 6, "disagree": 0}, "on_each_pair's_order": {"agree": 15, "disagree": 0}, "mean_difference": -0.235, "mean_absolute_difference_as_percent_of_the_mean_size": 2.4, "mean_absolute_difference_in_changes_between_members_as_percent_of_their_mean_size": 11.6}, "r²SCAN-D4 against ωB97M-V": {"on_each_member's_sign": {"agree": 6, "disagree": 0}, "on_each_pair's_order": {"agree": 15, "disagree": 0}, "mean_difference": -0.77, "mean_absolute_difference_as_percent_of_the_mean_size": 7.8, "mean_absolute_difference_in_changes_between_members_as_percent_of_their_mean_size": 8.6}, "B2GP-PLYP-D3(BJ) against ωB97M-V": {"on_each_member's_sign": {"agree": 6, "disagree": 0}, "on_each_pair's_order": {"agree": 15, "disagree": 0}, "mean_difference": 0.0567, "mean_absolute_difference_as_percent_of_the_mean_size": 2.3, "mean_absolute_difference_in_changes_between_members_as_percent_of_their_mean_size": 20.0}, "CCSD(T) against ωB97M-V": {"on_each_member's_sign": {"agree": 4, "disagree": 0}, "on_each_pair's_order": {"agree": 6, "disagree": 0}, "mean_difference": -0.13, "mean_absolute_difference_as_percent_of_the_mean_size": 1.6, "mean_absolute_difference_in_changes_between_members_as_percent_of_their_mean_size": 17.9}}}, {"quantity": "the adiabatic ionisation energy, in eV", "methods_and_checks": ["Single points in PySCF, in a triple-zeta basis with diffuse functions (quadruple zeta for CCSD(T)), on ωB97X-D3(BJ) structures, with a shared spin–orbit shift and, unless the value is vertical, zero-point energy. A member may never have been made. Each ion has the lowest form that any start reached. Other isomers weren't searched for, and may lie lower. The check that follows covers only the members that are marked as within it. On 23 measured adiabatic ionisation energies of transition metals' compounds (small oxides, carbonyls, Cp compounds and three monofluorides), ωB97M-V is off by a mean of 0.22 eV (2.9%), which passes the limit of 5% that was set beforehand, as do its trends."], "members": [{"member": "CrF3 (X = F)", "note": "CCSD(T) is unsure, since its triples move it by 0.61 eV for this value.", "ωB97M-V": 11.44, "PBE0-D3(BJ)": 11.41, "r²SCAN-D4": 10.84, "B2GP-PLYP-D3(BJ)": 11.33, "CCSD(T)": 11.49}, {"member": "CrCl3 (X = Cl)", "note": "ωB97M-V is 0.40 eV from CCSD(T) for this value, so the main value is unsure. CCSD(T) is unsure, since its triples move it by 0.86 eV for this value. Its own record has more doubts.", "ωB97M-V": 10.45, "PBE0-D3(BJ)": 10.24, "r²SCAN-D4": 9.75, "B2GP-PLYP-D3(BJ)": 9.86, "CCSD(T)": 10.05}, {"member": "CrBr3 (X = Br)", "note": "The methods disagree on the spin of CrBr3⁺: the singlet is lower in B2GP-PLYP-D3(BJ), by up to 0.56 eV. The relaxed CrBr3⁺ is taken as the triplet in every method. ωB97M-V is 0.42 eV from CCSD(T) for this value, so the main value is unsure. Its own record has more doubts.", "ωB97M-V": 10.02, "PBE0-D3(BJ)": 9.74, "r²SCAN-D4": 9.27, "B2GP-PLYP-D3(BJ)": 10.08, "CCSD(T)": 9.6}, {"member": "CrI3 (X = I)", "note": "CrI3⁺ has 1 new I–I contact at a bonding distance (2.64 Å). So this value isn't comparable with an intact ion's. In r²SCAN-D4 the adiabatic ionisation energy is above the vertical one, by up to 0.64 eV in electronic energy, which a method's own lowest structures and states couldn't give. These are single points on ωB97X-D3(BJ)'s, so at least one of the two values is poor there. In the reference determinant of B2GP-PLYP-D3(BJ), CrI3 is a mixture of spins (⟨S²⟩ is 4.07, against 3.75 for a pure quartet), which makes B2GP-PLYP-D3(BJ) less sure.", "ωB97M-V": 8.76, "PBE0-D3(BJ)": 8.89, "r²SCAN-D4": 9.27, "B2GP-PLYP-D3(BJ)": 9.1, "CCSD(T)": 8.98}, {"member": "Cr(OAc)3 (X = OAc, acetato)", "ωB97M-V": 8.99, "PBE0-D3(BJ)": 8.72, "r²SCAN-D4": 8.25, "B2GP-PLYP-D3(BJ)": 8.68}, {"member": "Cr(acac)3 (X = acac, acetylacetonato)", "note": "In r²SCAN-D4 the adiabatic ionisation energy is above the vertical one, by up to 0.12 eV in electronic energy, which a method's own lowest structures and states couldn't give. These are single points on ωB97X-D3(BJ)'s, so at least one of the two values is poor there. Its own record has more doubts.", "ωB97M-V": 7.51, "PBE0-D3(BJ)": 7.4, "r²SCAN-D4": 7.1, "B2GP-PLYP-D3(BJ)": 7.58}], "agreement": {"margin": 0.05, "all methods": {"on_each_member's_sign": {"agree": 6, "disagree": 0}, "on_each_pair's_order": {"agree": 12, "disagree": 2, "too_close_to_tell": 1}}, "PBE0-D3(BJ) against ωB97M-V": {"on_each_member's_sign": {"agree": 6, "disagree": 0}, "on_each_pair's_order": {"agree": 14, "disagree": 1}, "mean_difference": -0.128, "mean_absolute_difference_as_percent_of_the_mean_size": 1.8, "mean_absolute_difference_in_changes_between_members_as_percent_of_their_mean_size": 11.1}, "r²SCAN-D4 against ωB97M-V": {"on_each_member's_sign": {"agree": 6, "disagree": 0}, "on_each_pair's_order": {"agree": 13, "disagree": 1, "too_close_to_tell": 1}, "mean_difference": -0.448, "mean_absolute_difference_as_percent_of_the_mean_size": 6.5, "mean_absolute_difference_in_changes_between_members_as_percent_of_their_mean_size": 28.7}, "B2GP-PLYP-D3(BJ) against ωB97M-V": {"on_each_member's_sign": {"agree": 6, "disagree": 0}, "on_each_pair's_order": {"agree": 13, "disagree": 2}, "mean_difference": -0.09, "mean_absolute_difference_as_percent_of_the_mean_size": 2.6, "mean_absolute_difference_in_changes_between_members_as_percent_of_their_mean_size": 23.1}, "CCSD(T) against ωB97M-V": {"on_each_member's_sign": {"agree": 4, "disagree": 0}, "on_each_pair's_order": {"agree": 6, "disagree": 0}, "mean_difference": -0.137, "mean_absolute_difference_as_percent_of_the_mean_size": 2.7, "mean_absolute_difference_in_changes_between_members_as_percent_of_their_mean_size": 28.0}}}, {"quantity": "the adiabatic electron affinity, in eV", "methods_and_checks": ["Single points in PySCF, in a triple-zeta basis with diffuse functions (quadruple zeta for CCSD(T)), on ωB97X-D3(BJ) structures, with a shared spin–orbit shift and, unless the value is vertical, zero-point energy. A member may never have been made. Each ion has the lowest form that any start reached. Other isomers weren't searched for, and may lie lower. The check that follows covers only the members that are marked as within it. On 36 measured adiabatic electron affinities of transition metals' compounds (mostly oxides and carbonyls, with only two halides), ωB97M-V is off by a mean of 0.20 eV (9.8%), which passes the limit of 12% that was set beforehand, as do its trends."], "members": [{"member": "CrF3 (X = F)", "ωB97M-V": 2.44, "PBE0-D3(BJ)": 2.26, "r²SCAN-D4": 2.04, "B2GP-PLYP-D3(BJ)": 2.5, "CCSD(T)": 2.41}, {"member": "CrCl3 (X = Cl)", "ωB97M-V": 3.85, "PBE0-D3(BJ)": 3.6, "r²SCAN-D4": 3.29, "B2GP-PLYP-D3(BJ)": 3.74, "CCSD(T)": 3.7}, {"member": "CrBr3 (X = Br)", "ωB97M-V": 4.05, "PBE0-D3(BJ)": 3.77, "r²SCAN-D4": 3.43, "B2GP-PLYP-D3(BJ)": 3.82, "CCSD(T)": 3.87}, {"member": "CrI3 (X = I)", "note": "In the reference determinant of B2GP-PLYP-D3(BJ), CrI3 is a mixture of spins (⟨S²⟩ is 4.07, against 3.75 for a pure quartet), which makes B2GP-PLYP-D3(BJ) less sure.", "ωB97M-V": 4.27, "PBE0-D3(BJ)": 3.91, "r²SCAN-D4": 3.59, "B2GP-PLYP-D3(BJ)": 3.79, "CCSD(T)": 3.97}, {"member": "Cr(OAc)3 (X = OAc, acetato)", "ωB97M-V": 1.44, "PBE0-D3(BJ)": 1.39, "r²SCAN-D4": 0.91, "B2GP-PLYP-D3(BJ)": 1.56}, {"member": "Cr(acac)3 (X = acac, acetylacetonato)", "note": "The methods disagree on the spin of Cr(acac)3⁻: the triplet is lower in PBE0-D3(BJ) and r²SCAN-D4, by up to 0.63 eV. The relaxed Cr(acac)3⁻ is taken as the quintet in every method. In PBE0-D3(BJ) and r²SCAN-D4 the vertical affinity is above the adiabatic one, by up to 0.79 eV in electronic energy, which a method's own lowest structures and states couldn't give. These are single points on ωB97X-D3(BJ)'s, so at least one of the two values is poor there. Its own record has more doubts.", "ωB97M-V": 0.41, "PBE0-D3(BJ)": 0.29, "r²SCAN-D4": -0.01, "B2GP-PLYP-D3(BJ)": 0.39}], "agreement": {"margin": 0.05, "all methods": {"on_each_member's_sign": {"agree": 5, "disagree": 0, "too_close_to_tell": 1}, "on_each_pair's_order": {"agree": 13, "disagree": 0, "too_close_to_tell": 2}}, "PBE0-D3(BJ) against ωB97M-V": {"on_each_member's_sign": {"agree": 6, "disagree": 0}, "on_each_pair's_order": {"agree": 15, "disagree": 0}, "mean_difference": -0.207, "mean_absolute_difference_as_percent_of_the_mean_size": 7.5, "mean_absolute_difference_in_changes_between_members_as_percent_of_their_mean_size": 7.4}, "r²SCAN-D4 against ωB97M-V": {"on_each_member's_sign": {"agree": 5, "disagree": 0, "too_close_to_tell": 1}, "on_each_pair's_order": {"agree": 15, "disagree": 0}, "mean_difference": -0.535, "mean_absolute_difference_as_percent_of_the_mean_size": 19.5, "mean_absolute_difference_in_changes_between_members_as_percent_of_their_mean_size": 7.1}, "B2GP-PLYP-D3(BJ) against ωB97M-V": {"on_each_member's_sign": {"agree": 6, "disagree": 0}, "on_each_pair's_order": {"agree": 13, "disagree": 0, "too_close_to_tell": 2}, "mean_difference": -0.11, "mean_absolute_difference_as_percent_of_the_mean_size": 6.2, "mean_absolute_difference_in_changes_between_members_as_percent_of_their_mean_size": 13.9}, "CCSD(T) against ωB97M-V": {"on_each_member's_sign": {"agree": 4, "disagree": 0}, "on_each_pair's_order": {"agree": 6, "disagree": 0}, "mean_difference": -0.165, "mean_absolute_difference_as_percent_of_the_mean_size": 4.5, "mean_absolute_difference_in_changes_between_members_as_percent_of_their_mean_size": 14.8}}}, {"quantity": "the peak of the total cross section for ionisation by electrons, in Å²", "methods_and_checks": ["The binary-encounter-Bethe (BEB) model, on PySCF's Hartree–Fock orbitals with its threshold moved to DFT's ionisation energy, or on G₀W₀'s levels from ωB97X-D3(BJ). Both have core potentials beyond Ne. On 1 measured peak cross section of a transition metal's compound, BEB on Hartree–Fock's levels is off by 0.30 Å² (2.0%), but that is too few to judge."], "members": [{"member": "CrF3 (X = F)", "BEB on Hartree–Fock's levels": 5.58, "BEB on G₀W₀'s levels": 6.97}, {"member": "CrCl3 (X = Cl)", "BEB on Hartree–Fock's levels": 11.8, "BEB on G₀W₀'s levels": 13.2}, {"member": "CrBr3 (X = Br)", "BEB on Hartree–Fock's levels": 14.3, "BEB on G₀W₀'s levels": 15.7}, {"member": "CrI3 (X = I)", "note": "In the reference determinant of B2GP-PLYP-D3(BJ), CrI3 is a mixture of spins (⟨S²⟩ is 4.07, against 3.75 for a pure quartet), which makes B2GP-PLYP-D3(BJ) less sure.", "BEB on Hartree–Fock's levels": 17.8, "BEB on G₀W₀'s levels": 19.7}, {"member": "Cr(OAc)3 (X = OAc, acetato)", "BEB on Hartree–Fock's levels": 22.3, "BEB on G₀W₀'s levels": 26.8}, {"member": "Cr(acac)3 (X = acac, acetylacetonato)", "BEB on Hartree–Fock's levels": 44.9, "BEB on G₀W₀'s levels": 53.0}], "agreement": {"BEB on G₀W₀'s levels against BEB on Hartree–Fock's levels": {"on_each_member's_sign": {"agree": 6, "disagree": 0}, "on_each_pair's_order": {"agree": 15, "disagree": 0}, "mean_difference": 3.11, "mean_absolute_difference_as_percent_of_the_mean_size": 16.0, "mean_absolute_difference_in_changes_between_members_as_percent_of_their_mean_size": 18.7}}}, {"quantity": "the mean static electronic polarisability, in Å³", "methods_and_checks": ["ωB97M-V without its VV10 term, in PySCF, with all electrons in x2c-TZVPPall and diffuse functions. The polarisability is the electronic part alone, from the dipole in small static fields. The check that follows covers only the members that are marked as within it. On 16 measured polarisabilities (of hydrides, halides, three metallocenes and OsO4), ωB97M-V is off by a mean of 0.31 Å³ (3.6%), which passes the limit of 6% that was set beforehand, as do its trends."], "members": [{"member": "CrF3 (X = F)", "ωB97M-V": 4.38}, {"member": "CrCl3 (X = Cl)", "ωB97M-V": 11.6}, {"member": "CrBr3 (X = Br)", "ωB97M-V": 15.6}, {"member": "CrI3 (X = I)", "note": "In the reference determinant of B2GP-PLYP-D3(BJ), CrI3 is a mixture of spins (⟨S²⟩ is 4.07, against 3.75 for a pure quartet), which makes B2GP-PLYP-D3(BJ) less sure.", "ωB97M-V": 23.3}, {"member": "Cr(OAc)3 (X = OAc, acetato)", "ωB97M-V": 17.5}, {"member": "Cr(acac)3 (X = acac, acetylacetonato)", "ωB97M-V": 36.3}]}]}